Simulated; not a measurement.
{"formula": "Ba2SiS4", "space_group": "P2_1/c", "property": "relaxed structure and formation energy", "method": {"name": "r²SCAN+rVV10", "program": "dft"}, "notes": ["A learned potential took the relaxation's first steps, and DFT finished it. No distortion of lower symmetry was looked for, except any that an order of spins or orbitals brings, so the crystal may be unstable against one.", "The hull is built from a list of measured and predicted phases of these elements, in the same method. Most of those were relaxed by a learned potential and then loosely by DFT, which in a few left the potential's cell as it was.", "A label such as Ba1 counts that element's sites, in the structure's order.", "The formation energy is relative to bcc Ba, diamond Si and orthorhombic S₈.", "The gap in r²SCAN+rVV10 is typically 20 to 30% too narrow, by our tests."], "caution": "Some of these results are doubtful; see the notes after them.", "structure": {"cell": {"a": 8.234, "b": 8.378, "c": 11.785, "beta": 113.74}, "sites": [["Ba", "4e", 0.0418, 0.1911, 0.3488], ["Ba", "4e", 0.4142, 0.1209, 0.1622], ["Si", "4e", 0.2975, 0.6915, 0.9913], ["S", "4e", 0.1, 0.6294, 0.4538], ["S", "4e", 0.2537, 0.504, 0.0996], ["S", "4e", 0.2757, 0.6066, 0.8163], ["S", "4e", 0.449, 0.2, 0.9086]], "relaxed_in": "r²SCAN+rVV10", "before_relaxation": {"source": "a guess, made by putting other elements into another crystal's structure, and relaxing or resizing it with learned potentials", "space_group": "P2_1/c", "cell": {"a": 8.346, "b": 8.405, "c": 11.777, "beta": 112.93}, "sites": [["Ba", "4e", 0.0437, 0.198, 0.351], ["Ba", "4e", 0.4245, 0.1186, 0.1655], ["Si", "4e", 0.2967, 0.6911, 0.9907], ["S", "4e", 0.1072, 0.6256, 0.4559], ["S", "4e", 0.2496, 0.5048, 0.099], ["S", "4e", 0.2735, 0.605, 0.8153], ["S", "4e", 0.4519, 0.2045, 0.9109]]}}, "values": {"formation_energy_eV_per_atom": -1.889, "energy_above_hull_meV_per_atom": 29, "cohesive_energy_eV_per_atom": 4.97, "band_gap_eV": 3.36, "gap_is_direct": false, "least_direct_gap_eV": 3.45, "density_g_per_cm3": 3.85, "volume_Å3_per_atom": 26.58, "magnetic_order": "none", "dimensions_of_bonding": 3, "is_polar": false, "nearest_neighbours_Å": {"Si–S": 2.12, "Ba–S": 3.07}, "neighbours": {"Ba1": "8 S (7 at 3.07 to 3.35 and 1 at 3.84 Å) and 1 Si at 3.83 Å", "Ba2": "9 S (8 at 3.15 to 3.46 and 1 at 3.89 Å) and 2 Si at 3.85 Å", "Si": "4 S (2 at 2.12 and 2 at 2.14 Å) [SiS₄ tetrahedron]", "S1": "1 Si at 2.12 Å and 5 Ba at 3.32 to 3.89 Å", "S2, S3 and S4": "1 Si at 2.12 to 2.14 Å and 4 Ba at 3.07 to 3.44 Å"}, "lowest_mixture_of_other_formulas": [{"formula": "Ba3SiS5", "space_group": "Pnma", "share_of_atoms": 0.771, "formation_energy_eV_per_atom": -2.054, "structure_is_from": "the Materials Project"}, {"formula": "BaSi2S5", "space_group": "Fd-3m", "share_of_atoms": 0.229, "formation_energy_eV_per_atom": -1.289, "structure_is_by_analogy": true}], "energy_above_that_mixture_meV_per_atom": -10}, "measured": ["Measured on Ba2SiS4 (orthorhombic, Pnma): density 3.93 g/cm³ (X-ray density).", "Measured on Ba2SiS4 (orthorhombic, Pnma): density 3.88 g/cm³ (direct density measurement)."], "notes_on_the_results": {"notes": ["Through its 8 S, Ba1 shares faces with 3 Ba, edges with 5 Ba and 3 Si, and corners with 7 Ba and 2 Si. Through its 9 S, Ba2 shares faces with 5 Ba, edges with 3 Ba and 3 Si, and corners with 7 Ba and 3 Si. Through its 4 S, Si shares edges with 6 Ba, and corners with 5 Ba.", "The crystal lies 29 meV per atom above another structure of this formula, one built by analogy with a form of Sr₂SiS₄, in space group P2_1/m. That structure has a formation energy of −1.919 eV per atom and 26.6 Å³ per atom, and is listed with 14 atoms in its primitive cell. On its own mesh of k-points, that structure's gap is 3.6 eV in r²SCAN+rVV10.", "Another structure of this formula, one from the Materials Project in space group Pnma, lies 26 meV per atom below the crystal.", "The relaxed crystal is itself among the listed phases, one built by analogy with a form of Ba₂SnS₄.", "No moments survive from a start with parallel spins.", "The band gap is indirect, from a point near k = (0.13, 0.17, −0.42) to the zone-boundary point k = (0.5, 0, 0). The least direct gap lies at the zone-boundary point k = (0.5, 0, 0). Here k is in the reciprocal axes of the conventional cell."], "on_the_method": {"known_error": "On compounds with a large volume per atom in our tests, it missed measured formation enthalpies by 0.06 eV per atom and volumes by 1.7% on average. Its competing phases and elements may have used any of our builds. Put on one zero, their energies agreed within 0.13 meV per atom in nine of ten, but about one magnetic run in fifty ended in another state."}}, "run_times": {"relaxation_and_ground_state": ["The learned potential PET-MAD, first guess at the structure, which DFT may not use (28 atoms): 11 s on 4 vCPUs (AMD EPYC).", "r²SCAN+rVV10 single point, 2 runs (28 atoms): 13 s (18 k-points, spin-polarised) and 15 s (60 k-points) on 16 vCPUs (AMD EPYC).", "r²SCAN+rVV10 relaxation (28 atoms, 18 k-points, 6 steps): 16 s on 16 vCPUs (AMD EPYC).", "r²SCAN+rVV10 single point with band energies, 4 runs (28 atoms, 18 k-points): from 9 s (bands at 10 k-points) to 21 s (bands at 64 k-points) on 16 vCPUs (AMD EPYC), summing to 54 s.", "Together these used 27 vCPU-minutes."]}}